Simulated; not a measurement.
{"film": "amorphous Ge₂As₃Se₅", "guest": "Rh", "charge": "+1", "method": "Plane-wave PAW DFT in our DFT code, at Γ, in fixed periodic cells with one added atom of the guest. Many starts were proposed by a learned potential, and r²SCAN found every structure here, with a cutoff of 330 eV, coarse grids and a held total spin. Energies are single points at those structures, with a free spin and the program's search for lower electronic states, in r²SCAN, r²SCAN+rVV10 and PBEsol at 570 eV, and in HSE06 and DD-PBE0 at 510 eV. (The cutoffs are smooth, and the program's warnings quote their upper ends, 10% higher.) Another method may prefer another site, spin or path than r²SCAN's. DD-PBE0 is PBE0 with 1/ε∞ of exact exchange, here 0.14. A full shell with a wide gap was tested for a magnetic state only in r²SCAN. There is no spin–orbit coupling, and no thermal or zero-point term. A cell's highest filled and lowest empty Kohn–Sham levels are given where they lie at the guest, shifted for its images, which can put them outside the gap.", "cells": "The film is modelled by 6 periodic cells, with no surface, which were chosen from 10 for a low energy and a wide gap. First a learned NEP potential quenched them from the melt at a median rate of about 0.5 K/ps under 0.3 GPa, and the learned PET-MAD-S 1.6 annealed those. r²SCAN, in an earlier build of our DFT code, then aged each by keeping whichever of over 100 local disturbances lowered it, and r²SCAN+rVV10 relaxed it to zero stress. This record uses 2 of them.", "check_against_measurements": "This film and charge haven't been checked. In the method's main check, which it missed, singly charged ions' barriers in SiO₂ and As₂Se₃ were about a quarter too low. Six looser comparisons were from 56% too low to 31% too high, and four disputed or doubtful measurements were missed by factors of 2 to 9.", "known_errors": "Cells' barriers scatter by a median 21% of their mean. A missed chain leaves a barrier too high, and a missed site too low. Searched twice as hard from another seed, 11 barriers under 2.8 eV moved by a mean of 7% (37% at worst). Higher ones are usually too high: 11 moved by a mean of 12% (39% at worst), mostly downwards. The RPA, at r²SCAN's structures, differed from 113 full shells' barriers by a mean of 4%, and VASP's r²SCAN from 14 barriers by 1%. In cells four times as large, 9 barriers at charge +1 moved by a mean of 1.4%, and 3 other saddles weren't found again. Real films have rarer and deeper traps, and other defects, than a few small cells do.", "film_alone": {"atoms_in_a_cell": {"As": 30, "Ge": 20, "Se": 50}, "density_g_per_cm3": 4.48, "r²SCAN_permittivity_at_Γ_as_a_median_of_three_cells": {"static": 9.21, "optical": 6.99}, "gap_at_Γ_eV": {"r²SCAN": 1.32, "r²SCAN+rVV10": 1.31, "PBEsol": 1.06, "HSE06": 1.78, "DD-PBE0": 1.85}, "flaws_summed_over_these_cells": {"As with 4 bonds": 1, "Ge with 3 bonds": 2, "Ge with 2 bonds": 2, "Se with 3 bonds": 3, "Se with 1 bonds": 2}}, "definitions": "A cell's barrier is the highest top on the lowest chain of hops found that takes the guest from its lowest site to a site at least 10 Å away, and counts from the lowest site. The search, in r²SCAN, pulled the guest from the low sites in many directions, ran elastic bands between some of them, converged the saddles that mattered, and relaxed to both sides of each. The other methods were run only at the first site and r²SCAN's one or two highest tops, so they can miss their own highest. It's that atom's own barrier, with no field and no other defect. The charge is the whole cell's, and the barrier has no correction for its images. The film's strain energy is that of its atoms as they stand, with the guest taken away, over the untouched film. Its lasting change compares the last site with the first, each emptied and relaxed. Two of the film's atoms count as bonded up to 0.33 Å over their covalent radii's sum, unless both are Si, Ge, B or P and they share two or more N, O or C neighbours. A bond is listed as broken or made only if their distance also changes by over 0.5 Å, and a metal's contacts with metals, Si or Ge aren't listed.", "this_charge's_mean_energy_over_the_stablest_at_mid-gap_eV": {"r²SCAN": 0.02, "HSE06": 0.0}, "methods_spread_percent_of_r²SCAN's": 15, "methods_agree_on_the_cells'_order": true, "rates": {"about": "log₁₀ of the rate a second of such a move, from each method's mean barrier, with an assumed prefactor of 10¹³ a second, no field, and the film and the charge unchanged. An error of 0.2 eV is 1.5 powers of ten at 400 °C.", "100 °C": {"r²SCAN": -10.1, "r²SCAN+rVV10": -10.4, "PBEsol": -8.9, "HSE06": -12.3, "DD-PBE0": -10.0, "r²SCAN's_slowest_and_fastest_cells": [-12.3, -7.9]}, "400 °C": {"r²SCAN": 0.2, "r²SCAN+rVV10": 0.0, "PBEsol": 0.9, "HSE06": -1.0, "DD-PBE0": 0.3, "r²SCAN's_slowest_and_fastest_cells": [-1.0, 1.4]}}, "by_cell": {"cell 1": {"search": "5 paths that a learned potential proposed, 177 pulls (59 of them drawing together atoms of the film that had lost a bond) and 20 bands met 157 sites and 36 converged saddles, in 16,826 force calls, of which the last 4,984 gained little or nothing.", "r²SCAN": {"lowest_site": {"film's_bonds_changed": {"broken": {"As–Ge": 1}}, "neighbours_Å": "Ge 2.36, As 2.38, Se 2.50, Se 2.52, Se 2.79, Ge 2.81", "guest's_Bader_charge_e": -0.07, "cell's_moment_μB": 0, "film's_strain_energy_eV": 1.71, "atoms_within_3.6_Å_of_the_guest_xyz": "Ge -2.31 -0.29 0.40; As 0.25 0.64 2.28; Se -0.64 2.40 -0.32; Se 0.84 -2.30 0.62; Se -0.34 -1.57 -2.28; Ge 1.40 1.44 -1.96"}, "highest_top": {"distance_from_the_lowest_site_Å": 5.2, "film's_bonds_changed_since_then": {"broken": {"As–Se": 1, "As–As": 1}, "made": {"As–Se": 2, "As–Ge": 1}}, "neighbours_Å": "Ge 2.40, Se 2.43, As 2.45, As 2.56, As 2.60, Se 2.67", "guest's_Bader_charge_e": -0.06, "cell's_moment_μB": 0, "film's_strain_energy_eV": 1.55, "atoms_within_3.6_Å_of_the_guest_xyz": "Ge -2.11 0.80 0.82; Se -0.92 -1.69 -1.49; As 0.62 2.30 0.57; As 2.13 -0.95 -1.06; As -1.08 0.68 -2.26; Se 0.83 -0.68 2.44; Ge 1.08 1.68 2.90"}, "hops": [{"top_eV": 1.07, "neighbours_at_the_top_Å": "As 2.42, Se 2.46, Se 2.48, Ge 2.58, As 2.61", "next_site_eV": 0.11, "neighbours_there_Å": "Ge 2.45, As 2.48, Se 2.49, Se 2.51, Se 2.53, Se 2.63", "guest_moves_Å": 2.8, "film's_largest_move_Å": 1.0, "lesser_sites_passed": 4}, {"top_eV": 0.88, "neighbours_at_the_top_Å": "Ge 2.38, As 2.39, Se 2.40, Se 2.48, Se 2.50", "next_site_eV": 0.39, "neighbours_there_Å": "Ge 2.38, As 2.39, Se 2.43, Se 2.48, Se 2.67", "guest_moves_Å": 0.2, "film's_largest_move_Å": 1.4, "lesser_sites_passed": 1}, {"neighbours_at_the_top_Å": "Ge 2.40, Se 2.43, As 2.45, As 2.56, As 2.60, Se 2.67", "next_site_eV": 0.73, "neighbours_there_Å": "Ge 2.40, Se 2.43, As 2.50, As 2.51, As 2.54, Se 2.73", "guest_moves_Å": 2.7, "film's_largest_move_Å": 1.6, "lesser_sites_passed": 3}, {"top_eV": 1.26, "neighbours_at_the_top_Å": "As 2.42, Se 2.43, As 2.45, As 2.52, Se 2.53, Ge 2.83", "next_site_eV": 0.41, "neighbours_there_Å": "As 2.38, As 2.41, Se 2.41, As 2.50, As 2.58", "guest_moves_Å": 2.3, "film's_largest_move_Å": 1.4, "lesser_sites_passed": 3}, {"top_eV": 1.06, "neighbours_at_the_top_Å": "As 2.35, As 2.48, Se 2.49, As 2.50, As 2.53, As 3.08", "next_site_eV": 0.64, "neighbours_there_Å": "As 2.39, As 2.49, Se 2.52, As 2.54, As 2.54, As 2.58", "guest_moves_Å": 1.6, "film's_largest_move_Å": 2.4}, {"top_eV": 1.52, "neighbours_at_the_top_Å": "As 2.37, Se 2.38, Se 2.54, As 2.62", "next_site_eV": 1.27, "neighbours_there_Å": "As 2.39, As 2.42, Se 2.47, As 2.50, Se 2.51", "guest_moves_Å": 3.1, "film's_largest_move_Å": 1.2, "lesser_sites_passed": 2}], "film's_bonds_changed_at_the_end": {"broken": {"As–Se": 3, "As–As": 2}, "made": {"As–Se": 5, "As–Ge": 1}}, "lasting_change_in_the_film_eV": 0.76}}, "cell 2": {"search": "8 paths that a learned potential proposed, 137 pulls (30 of them drawing together atoms of the film that had lost a bond) and 13 bands met 150 sites and 37 converged saddles, in 14,135 force calls, of which the last 4,665 gained little or nothing.", "r²SCAN": {"lowest_site": {"film's_bonds_changed": {"broken": {"As–As": 1}}, "neighbours_Å": "As 2.35, As 2.41, As 2.44, Se 2.46, Se 2.66", "guest's_Bader_charge_e": -0.01, "cell's_moment_μB": 0, "film's_strain_energy_eV": 1.67, "atoms_within_3.6_Å_of_the_guest_xyz": "As -2.18 0.30 -0.84; As 0.16 2.09 1.19; As 0.83 1.38 -1.83; Se 0.26 -2.16 -1.15; Se 1.98 -0.62 1.67; As 3.42 0.56 -0.06; As 2.16 2.73 -0.21"}, "highest_top": {"distance_from_the_lowest_site_Å": 10.1, "film's_bonds_changed_since_then": {"broken": {"As–Se": 2}, "made": {"As–As": 1}}, "neighbours_Å": "As 2.32, Se 2.36, As 2.54, Se 2.67", "guest's_Bader_charge_e": 0.07, "cell's_moment_μB": 0, "film's_strain_energy_eV": 1.71, "atoms_within_3.6_Å_of_the_guest_xyz": "As -1.34 1.47 -1.19; Se 2.22 0.43 -0.69; As 1.53 1.75 1.04; Se -2.25 -1.43 0.09; Se -0.69 -0.51 3.31; Ge -1.30 -2.41 2.07; Se 0.37 -2.34 -2.58"}, "hops": [{"top_eV": 1.6, "neighbours_at_the_top_Å": "As 2.30, Se 2.34, Se 2.42", "next_site_eV": 0.63, "neighbours_there_Å": "Ge 2.34, As 2.46, Se 2.46, Se 2.50, Se 2.61, Se 2.62", "guest_moves_Å": 3.9, "film's_largest_move_Å": 1.0, "lesser_sites_passed": 5}, {"top_eV": 1.87, "neighbours_at_the_top_Å": "As 2.38, As 2.43, Se 2.52, As 2.61, Se 2.78", "next_site_eV": 0.27, "neighbours_there_Å": "Ge 2.44, Se 2.44, As 2.45, Se 2.48, Se 2.48", "guest_moves_Å": 6.0, "film's_largest_move_Å": 1.0, "lesser_sites_passed": 8}, {"top_eV": 1.45, "neighbours_at_the_top_Å": "As 2.35, Se 2.35, Se 2.44, Se 2.60", "next_site_eV": 0.42, "neighbours_there_Å": "Ge 2.40, Se 2.44, As 2.44, Se 2.53, Se 2.80, As 2.81", "guest_moves_Å": 1.2, "film's_largest_move_Å": 1.9, "lesser_sites_passed": 4}, {"top_eV": 1.67, "neighbours_at_the_top_Å": "As 2.30, Se 2.37, Se 2.40, Se 2.48, Ge 3.05", "next_site_eV": 0.7, "neighbours_there_Å": "As 2.43, As 2.44, Se 2.46, Se 2.54, Se 2.56, Se 2.58", "guest_moves_Å": 2.5, "film's_largest_move_Å": 2.2, "lesser_sites_passed": 5}, {"top_eV": 1.7, "neighbours_at_the_top_Å": "As 2.38, As 2.43, Se 2.46, Se 2.50, Ge 2.53, Ge 3.08", "next_site_eV": 0.55, "neighbours_there_Å": "As 2.33, Ge 2.41, As 2.48, Se 2.59, Se 2.66, Se 2.71", "guest_moves_Å": 1.9, "film's_largest_move_Å": 1.9, "lesser_sites_passed": 4}, {"neighbours_at_the_top_Å": "As 2.32, Se 2.36, As 2.54, Se 2.67", "next_site_eV": 1.09, "neighbours_there_Å": "As 2.34, Se 2.44, As 2.45, Se 2.59, Se 2.63", "guest_moves_Å": 2.4, "film's_largest_move_Å": 1.1, "lesser_sites_passed": 1}], "film's_bonds_changed_at_the_end": {"broken": {"As–Se": 2}, "made": {"As–As": 1}}, "lasting_change_in_the_film_eV": -0.2}}}, "doubts": ["Some of these results are doubtful; see the notes after them."], "notes_on_the_results": {"doubts": ["At the lowest site in cell 1, the guest binds to or undoes a flaw of the cell's own (Ge with 2 bonds, Se with 1 bonds), which may hold some of the charge, and may be rarer in a real film.", "In cell 1 the guest leaves the film damaged, so a lower way probably exists, which may be a collective one.", "In the single step over the highest top in cell 1, one of the film's atoms moves 1.1 Å, and the guest only 0.3 Å. That may be what frees the guest, or a lower chain may avoid it."]}, "run_times": ["further relaxations at one charge, in r²SCAN at the searches' cutoff, in our DFT code, 2 runs (101 atoms): 192 to 213 s each on one H100.", "a stretch of the search for hops, in r²SCAN at the searches' cutoff, in our DFT code, 4 runs (101 atoms): 498 to 1,376 s each on one H100.", "searches for saddles and their ends with a learned potential, and not DFT, 4 runs (101 atoms): 592 to 642 s each on one shared H100.", "saddles from proposed paths, in r²SCAN at the searches' cutoff, in our DFT code, 2 runs (101 atoms): 309 to 537 s each on one H100.", "bands that could complete a lower chain, in r²SCAN at the searches' cutoff, in our DFT code, 2 runs (101 atoms): 83 to 86 s each on one H100.", "single points in r²SCAN, with the search for lower states, in our DFT code, 8 runs (100 to 101 atoms): 337 to 2,976 s each on 8 vCPUs (AMD EPYC 9755).", "single points in r²SCAN, then r²SCAN+rVV10, then PBEsol, with the search for lower states, in our DFT code, 6 runs (101 atoms): 710 to 1,479 s each on 8 vCPUs (AMD EPYC 9755).", "single points in HSE06, then DD-PBE0, with the search for lower states, in our DFT code, 6 runs (101 atoms): 50 to 82 s each on one H100.", "relaxations of the film with the guest taken out, in r²SCAN at the searches' cutoff, in our DFT code, 2 runs (100 atoms): 684 to 764 s each on 4 vCPUs (AMD EPYC 9755)."]}